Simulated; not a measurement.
{"formula": "MnNi6Ga5", "space_group": "Cmmm", "property": "altermagnetism and spin splitting", "method": {"name": "r²SCAN", "program": "dft", "known_error": "Its classing of a given order agreed with a second analysis for all 137 antiferromagnets in our tests, so it is as sure as the calculated order and structure."}, "notes": ["The remaining notes are on the crystal's structure and ground state.", "r²SCAN can give a metal moments that are too large, or that the real one lacks, and can choose the wrong order."], "structure": {"cell": {"a": 4.082, "b": 12.285, "c": 5.73}, "sites": [["Mn", "2a", 0, 0, 0], ["Ni", "4l", 0, 0.5, 0.2608], ["Ni", "8n", 0, 0.1714, 0.2497], ["Ga", "2d", 0, 0, 0.5], ["Ga", "4i", 0, 0.3398, 0], ["Ga", "4j", 0, 0.3338, 0.5]], "relaxed_in": "r²SCAN", "starting_structure": "a calculated one from the Alexandria database"}, "values": {"is_altermagnet": false, "largest_spin_moment_within_a_sphere_μB": 3.75}, "ground_state": {"method": "r²SCAN", "program": "dft", "energy_above_hull_meV_per_atom": 31, "magnetic_order": "antiferromagnetic"}, "notes_on_the_results": {"notes": ["In the calculated order, spins are parallel out to 4.08 Å, and opposed in all of the Mn–Mn pairs at 5.73 Å and in all at 6.47 Å. The real crystal's pattern can be another.", "It isn't an altermagnet, since a translation takes one spin's atoms to the other's, which makes the two spins' bands the same at every k-point. None of the orders that were searched is one."]}}